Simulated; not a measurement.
{"formula": "K4InNp3S8", "space_group": "R-3m", "property": "band gap", "method": {"name": "HSE06, without phonons or spin–orbit coupling", "program": "dft", "known_error": "We have no test on such magnets, and in our tests on four magnetic dioxides of actinides HSE06 missed the measured gap by 0.3 eV on average."}, "notes": ["Whether the gap is direct is left open, since the calculated cell is nearly 4 copies of a smaller one, whose bands it folds together.", "HSE06 with spin–orbit coupling isn't set up here for magnets.", "Spin–orbit coupling, which is left out, splits a partly filled f shell, and may change this gap markedly.", "The remaining notes are on the crystal's structure and ground state.", "A partly filled 5f shell has several states in r²SCAN, and a calculation can end in one that is up to 0.1 eV per atom above the lowest, with another gap and another ranking of the magnetic orders.", "The ground state's moments on neptunium are the spins alone, without the orbital moments that spin–orbit coupling brings. The real moments on neptunium, and their order, may be quite different, or they may vanish.", "r²SCAN puts the filled 5f levels of neptunium too high and the empty ones too low, which can close a gap, and then makes its magnetic order unreliable.", "r²SCAN+rVV10 can give a metal moments that are too large, or that the real one lacks, and can choose the wrong order."], "caution": "The crystal's structure or ground state is in some doubt; see the notes after the results.", "values": {"band_gap_eV": 0.26, "gap_type": null, "least_direct_gap_eV": null, "band_gap_with_spin_orbit_eV": null}, "structure": {"cell": {"a": 8.207, "c": 21.694}, "sites": [["K", "3a", 0, 0, 0], ["K", "9e", 0.5, 0, 0], ["In", "3b", 0, 0, 0.5], ["Np", "9d", 0.5, 0, 0.5], ["S", "6c", 0, 0, 0.2358], ["S", "18h", 0.172, 0.828, 0.0987]], "relaxed_in": "r²SCAN+rVV10", "starting_structure": "a calculated one from the Alexandria database"}, "ground_state": {"method": "r²SCAN+rVV10", "program": "dft", "energy_above_hull_meV_per_atom": 30, "band_gap_eV": 0.0, "band_gap_with_spin_orbit_eV": 0.0, "magnetic_order": "ferromagnetic", "kind_of_order_is_decided_in_this_method": false}, "notes_on_the_results": {"notes": ["The remaining notes are on the crystal's structure and ground state.", "The magnetic order is undecided, since the lowest states are too close to rank with confidence.", "Spin–orbit coupling takes the ground state's density of states at the Fermi level from 0.16 to 0.24 per eV per atom."]}, "run_times": {"this_property": ["HSE06 single point with band energies, 3 runs (16 atoms, 50 k-points, spin-polarised): from 18 min (bands at 5 k-points) to 24 min (bands at 3 k-points) on 16 vCPUs (Intel Xeon), summing to 61 min.", "HSE06 single point with band energies (16 atoms, 50 k-points, bands at 5 k-points, spin-polarised): 12 min on 32 vCPUs (Intel Xeon).", "PBEsol+U single point, with its SCF unconverged (16 atoms, 9 k-points, spin-polarised): 61 s on 4 vCPUs (Intel Xeon).", "PBEsol+U single point, 2 runs (16 atoms, 9 k-points, spin-polarised): 23 s to 5.2 min each on 4 vCPUs (Intel Xeon).", "PBEsol+U search for the lowest filling of the orbitals (16 atoms, 9 k-points, spin-polarised, light settings): 9.6 min on 4 vCPUs (Intel Xeon).", "Together these used 24 vCPU-hours."]}}